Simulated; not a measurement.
{"formula": "CoRh2Ga4", "space_group": "R-3m", "property": "orbital make-up of the electronic states", "method": {"name": "r²SCAN, with Löwdin's projections of the states", "program": "our DFT code", "known_error": "In our tests on 61 crystals, our DFT code and VASP agreed within 0.05 eV on a centre and 1 point on a share nine times in ten, but another choice of orbitals often changes a share by 10 to 60% of itself, and typically moves a centre by 0.1 eV, or by 0.3 for an early metal's d and 0.7 for a metal's p."}, "notes": ["Our DFT code projects the states on free atoms' orbitals, made orthogonal by Löwdin's method, and our own script averages over energy, so counts and shares are approximate.", "A shell's centre is the mean energy of the middle 80% of its filled states, over all its element's atoms, and its marks are the means around their 10% and 90% points. Its count includes its share of the bonds, so a formally empty shell has one too.", "Energies are from the Fermi level, and states are counted down to −12 eV, or −17 for Ga 4s and Ga 4p. A shell may have gaps between its marks, so its centre is a mean and needn't be a level. Weight in a distant band can pull a mark far out, and the centre too.", "Densities of states are of both spins, and are converged to about 5%, except beside narrow peaks and in dips. Those at the Fermi level are averaged over about 0.1 eV, so beside a steep edge they take in its tail.", "The rest of the states lies in shells that aren't named, such as most elements' outer s, or in no orbital, as between the atoms. Most metals' empty p shells aren't projected on, so their neighbours' counts and shares take in part of that weight.", "The remaining notes are on the crystal's structure and ground state.", "r²SCAN puts the magnetic metals Cr, Fe and Co too low in energy beside many of their compounds, so one that has been made can seem unstable, most of all where that element is among its competing phases.", "r²SCAN can give a metal moments that are too large, or that the real one lacks, and can choose the wrong order."], "caution": "The crystal's structure or ground state is in some doubt; see the notes after the results.", "structure": {"cell": {"a": 4.169, "c": 20.073}, "sites": [["Co", "3a", 0, 0, 0], ["Rh", "6c", 0, 0, 0.254], ["Ga", "6c", 0, 0, 0.1283], ["Ga", "6c", 0, 0, 0.3807]], "relaxed_in": "r²SCAN", "starting_structure": "a calculated one from the Alexandria database"}, "values": {"filled_shells": {"Co 3d": {"electrons_per_atom": 7.9, "centre_eV": -1.79, "lower_mark_eV": -3.8, "upper_mark_eV": -0.6}, "Rh 4d": {"electrons_per_atom": 8.4, "centre_eV": -2.88, "lower_mark_eV": -5.3, "upper_mark_eV": -1.1}, "Ga 4s": {"electrons_per_atom": 1.0, "centre_eV": -7.32, "lower_mark_eV": -9.8, "upper_mark_eV": -3.7}, "Ga 4p": {"electrons_per_atom": 2.1, "centre_eV": -4.03, "lower_mark_eV": -8.3, "upper_mark_eV": -0.8}}, "states_at_the_fermi_level_per_eV_per_atom": 0.47, "mean_states_per_eV_per_atom_in_ranges_from_the_fermi_level": {"−1.5 to 0 eV": 0.73, "−0.3 to 0 eV": 0.52, "0 to 0.3 eV": 0.39, "0 to 1.5 eV": 0.34}, "shares_at_the_fermi_level_percent": {"Co 3d": 31, "Ga 4p": 31, "Rh 4d": 28, "Ga 4s": 4, "the rest": 5}, "states_at_the_fermi_level_per_eV_per_atom_of_its_element": {"Co 3d": 1.04, "Rh 4d": 0.46, "Ga 4s": 0.037, "Ga 4p": 0.26}}, "ground_state": {"method": "r²SCAN", "program": "our DFT code", "energy_above_hull_meV_per_atom": 53, "magnetic_order": "antiferromagnetic"}, "notes_on_the_results": {"notes": ["Within 1.5 eV of the Fermi level the density of states, per eV and atom and averaged over about 0.1 eV, is highest (0.93) at −1.25 eV. Within 1.5 eV of the Fermi level it is lowest (0.26) at +0.75 eV.", "The remaining notes are on the crystal's structure and ground state.", "A non-collinear magnetic order, of which none was calculated, is likely to be lower.", "In its magnetic order, a distortion strains the crystal by up to 0.3% and shifts atoms by up to 0.01 Å, which is averaged out in the structure that is given."]}, "run_times": {"this_property": ["Our DFT code, r²SCAN single point with density of states (28 atoms, 150 k-points, 10×10×10 k-mesh for the density of states, spin-polarised): 5.5 min on 16 vCPUs (AMD EPYC)."]}}